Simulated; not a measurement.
{"formula": "PdAlIrO6", "space_group": "P-31c", "property": "band gap", "method": {"name": "HSE06, without phonons or spin–orbit coupling", "program": "dft", "known_error": "In our tests HSE06 and r²SCAN disagreed on which magnets are half-metals, as on Co₂MnSi and Co₂FeSi, and we have no test of one spin's gap against measurement."}, "notes": ["HSE06 exaggerates a metal's splitting of the spins, and can make a half-metal of one that really has no such gap, or no moments.", "The calculation keeps the crystal's symmetry, so it could miss a gap that needs orbitals or charges to order, or atoms to pair.", "Spin–orbit coupling, which is left out, can open a gap in a partly filled 4d or 5d shell.", "An atomic sphere holds only a third to three quarters of a 4d or 5d ion's spin.", "The remaining notes are on the crystal's structure and ground state.", "Without a U, r²SCAN can turn an insulating oxide or halide with moments into a metal.", "The magnetic orders were compared without spin–orbit coupling, which is strong on Ir, and can change which is lowest.", "r²SCAN can give a metal moments that are too large, or that the real one lacks, and can choose the wrong order."], "caution": "The crystal's structure or ground state is in some doubt; see the notes after the results.", "structure": {"cell": {"a": 4.93, "c": 8.533}, "sites": [["Pd", "2b", 0, 0, 0], ["Al", "2c", "1/3", "2/3", 0.25], ["Ir", "2d", "2/3", "1/3", 0.25], ["O", "12i", 0.0092, 0.3544, 0.1293]], "relaxed_in": "r²SCAN", "starting_structure": "a calculated one from the Alexandria database"}, "values": {"band_gap_eV": 0.0, "gap_of_one_spin_eV": 1.87, "sizes_of_the_largest_moments_within_atomic_spheres_μB": {"Ir": 0.86, "Pd": 0.16, "O": 0.15}}, "ground_state": {"method": "r²SCAN", "program": "dft", "energy_above_hull_meV_per_atom": 84, "band_gap_eV": 0.0, "band_gap_with_spin_orbit_eV": 0.0, "magnetic_order": "ferromagnetic", "kind_of_order_is_decided_in_this_method": false}, "notes_on_the_results": {"notes": ["It is a half-metal in HSE06: the majority spin has a gap of 1.87 eV, with the Fermi level about 0.8 eV above the gap's lower edge.", "In r²SCAN it is a half-metal too.", "The remaining notes are on the crystal's structure and ground state.", "The magnetic order is undecided, since the lowest states are too close to rank with confidence.", "The Ir ions lie on a symmetry axis and, by a rough count from the net moment, may have their d level partly filled. Uniform strains that split it led to no clearly lower state, but no run started from a Jahn–Teller distortion that alternates from ion to ion. So r²SCAN could have missed a gap that needs such a distortion, or an order of the orbitals or charges."]}, "run_times": {"this_property": ["HSE06 single point with band energies, 2 runs (18 atoms, 96 k-points, bands at 9 k-points, spin-polarised): 60 s to 2.0 min each on 16 vCPUs.", "PBEsol+U single point, 5 runs (18 atoms, 18 k-points, spin-polarised): 7 to 14 s each on 4 vCPUs (Intel Xeon), summing to 54 s.", "PBEsol+U search for the lowest filling of the orbitals (18 atoms, 18 k-points, spin-polarised, light settings): 48 s on 4 vCPUs (Intel Xeon).", "Together these used 55 vCPU-minutes."]}}